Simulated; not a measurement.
{"formula": "MgCdSi2P4", "space_group": "I-4", "property": "point defect", "of": {"defect": "Al on Si's site", "site": ["Si", "2d", 0, 0.5, 0.75]}, "method": {"name": "HSE06 supercell at one k-point, with the atoms held where r²SCAN left them after a search in PBEsol, and corrected for its size", "program": "VASP 6.6.1, with our DFT code for the band gap and the permittivities, and pydefect 0.10.1 for the correction", "known_error": "Only two deep acceptors' levels were checked, which were 0.06 and 0.13 eV deeper than measured."}, "notes": ["This Al has no valence electron left to give once the defect's charge is −1, so at +1 the further holes are on the host's atoms, some of which may have formed a new bond. Only the nearest neighbours are listed, so longer bonds may be left out.", "The remaining notes are on the crystal's structure and ground state.", "The gap in r²SCAN is typically 20 to 30% too narrow, by our tests."], "structure": {"cell": {"a": 5.702, "c": 10.355}, "sites": [["Mg", "2a", 0, 0, 0], ["Cd", "2c", 0, 0.5, 0.25], ["Si", "2b", 0, 0, 0.5], ["Si", "2d", 0, 0.5, 0.75], ["P", "8g", 0.2056, 0.253, 0.6231]], "relaxed_in": "r²SCAN", "starting_structure": "a calculated one from the Open Quantum Materials Database"}, "values": {"host_band_gap_eV": 2.11, "stable_charges": [1, -1], "further_charges_may_be_stable": true, "transition_levels": [{"charges": "+1/-1", "above_valence_band_eV": 0.36, "below_conduction_band_eV": 1.75}]}, "ground_state": {"method": "r²SCAN", "program": "our DFT code", "energy_above_hull_meV_per_atom": 0, "magnetic_order": "none"}, "notes_on_the_results": {"notes": ["Charges from +1 to −1 were calculated, in a supercell of 48 atoms whose images lie 10.4 Å apart. There, at one mean-value k-point, away from Γ, VASP relaxed eight defect structures with PBEsol, and then, with r²SCAN, the best at each charge that the defect held. A relaxation stops, often at its first step in the second functional, once it is predicted to gain under 4 meV more in the first or 8 meV in the second, and that gain is counted. One that runs out of steps may have up to 50 meV left. The size correction (after Kumagai and Oba) uses a static permittivity of 10.9 to 11.1 by axis. Of two sites it is on the one that is lowest at a charge of −1, by 0.01 eV in PBEsol. Its other charges were started only there, and on another site its levels may differ.", "VASP then ran HSE06 on four of the defect's structures and on the perfect cell, with the atoms held. Those are the states that were stable in r²SCAN or might become so, and the hybrid hasn't tested any other charge. The valence-band top is the perfect cell's highest level, moved by r²SCAN's step from its k-point to the true top, and the gap of 2.1 eV is HSE06's by our DFT code.", "As the Fermi level rises through the gap, the defect's charge goes from +1 to −1. (+1/−1) lies 0.36 eV above the valence-band top and 1.75 eV below the conduction-band bottom. It takes more than one electron at once, but there the charge 0 lies 0.09 eV higher, so near that a negative U isn't shown.", "Counting from the valence-band top, the study from r²SCAN's energies, in the same gap, has (+1/−1) at 0.29 eV.", "At a charge of −1, it has 4 P at 2.33 Å, where Si had 4 P at 2.25 Å. At a charge of +1, it has 4 P at 2.26 to 2.36 Å, where Si had 4 P at 2.25 Å, and lies 0.4 Å off the site, and 2 P atoms have moved 0.7 to 0.8 Å off their sites."]}, "run_times": {"this_property": ["Our DFT code, r²SCAN single point (8 atoms, 4×4×4 k-mesh): 4 s on 4 vCPUs (AMD EPYC 9R05).", "Our DFT code, HSE06 single point with band energies (8 atoms, 4×4×4 k-mesh, bands at 2 k-points): 31 s on 16 vCPUs (AMD EPYC).", "Our DFT code, r²SCAN single point with band energies (8 atoms, 5×5×5 k-mesh, bands at 4 k-points): 8 s on 4 vCPUs (Intel Xeon 6975P-C).", "Our DFT code, r²SCAN DFPT Γ-point phonons, permittivity and Born charges with their ground state (8 atoms, 5×5×5 k-mesh, further k-points of its own for the field's response): 2.2 min on 4 vCPUs (Intel Xeon Platinum 8488C).", "pydefect, finite-size charge corrections, 12 runs: 2 to 3 s each on 4 vCPUs, summing to 28 s.", "Its runs, timed or not, include those on the perfect crystal, and the semilocal search for the defect's structures."]}}